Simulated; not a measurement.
{"formula": "HfNiGe", "space_group": "F-43m", "property": "lattice thermal conductivity", "of": {"temperature_K": 600}, "method": {"name": "the phonons' Boltzmann equation with three-phonon, four-phonon and isotope scattering, and wave-like tunnelling between branches, on forces from r²SCAN", "program": "The DFT code, phono3py 4.13 and FourPhonon 1.3, with our own scripts for the force constants", "known_error": "In our test of r²SCAN near 300 K on 44 crystals that are bonded in three dimensions, it lay typically 13% above single crystals' measured values and 50% above polycrystals', and one in ten was off by a factor of 2."}, "notes": ["The crystal is taken as perfectly ordered, and any mixing of its elements on one kind of site, as in a solid solution, would usually lower the conductivity, and greatly if their masses differ widely.", "The conductivity is a mean over directions, for the perfect lattice as it is at 0 K, whether or not that survives to this temperature.", "The force constants were fitted to the forces in 78 randomly displaced supercells, with Born charges found by perturbation theory with r²SCAN.", "The strongest bonds set the cubic forces' share, which says little of a loosely held atom.", "The carriers' medians are weighted by the heat that each mode carries, and that of the free path needn't be the product of the other two. These medians follow whichever modes still carry the heat, so more scattering can raise them.", "Branches are counted from the lowest at each wavevector.", "The phonons' mesh has 4,913 wavevectors, and a listed mode's share of the heat is that of all its equivalent wavevectors together. The modes nearest Γ also stand for the longer waves that the mesh misses, so their shares, and those of the lowest frequencies, depend on the mesh.", "Tunnelling between branches is in the conductivity, and is left out of the shares of the heat and of the medians.", "The grains' walls are taken to scatter every phonon.", "Wavevectors q are in the reciprocal axes of the conventional cell.", "The values leave out spin–orbit coupling.", "The remaining notes are on the crystal's structure and ground state.", "In an intermetallic compound, boride, carbide or silicide of a transition metal, the gap in r²SCAN can be too wide as well as too narrow."], "structure": {"cell": {"a": 5.818}, "sites": [["Hf", "4a", 0, 0, 0], ["Ni", "4c", 0.25, 0.25, 0.25], ["Ge", "4b", 0.5, 0.5, 0.5]], "relaxed_in": "r²SCAN", "starting_structure": "a calculated one from the Open Quantum Materials Database"}, "values": {"conductivity_W_per_m_K": 9.4, "isotopically_pure_conductivity_W_per_m_K": 9.7, "conductivity_in_100_nm_grains_W_per_m_K": 5.4, "frequency_below_which_heat_is_carried_in_100_nm_grains_cm-1": {"50%": 80, "90%": 141}, "percent_of_heat_by_the_lowest_three_branches_in_100_nm_grains": 91, "lattice_thermal_diffusivity_mm2_per_s": 3.8, "isochoric_heat_capacity_MJ_per_m3_K": 2.48, "heat_carriers": {"median_free_path_nm": 55, "median_speed_km_per_s": 2.8, "median_lifetime_ps": 17, "percent_of_heat_capacity_that_carries_half_the_heat": 0.96}, "frequency_below_which_heat_is_carried_cm-1": {"50%": 62, "90%": 117}, "percent_of_heat_by_frequency_cm-1": {"0 to 40": 31, "40 to 60": 16, "60 to 80": 20, "80 to 100": 17, "100 to 120": 8, "120 to 140": 3, "140 to 160": 1, "160 to 180": 0, "180 to 200": 2, "over 200": 3}, "percent_of_heat_by_branch": {"1": 24, "2": 30, "3": 40, "4": 1, "5": 1, "6": 2, "7 to 9": 1}, "modes_that_carry_the_most_heat": [{"branch": 3, "at": "q = (1/17, 1/17, 1/17)", "equivalent_wavevectors": 8, "frequency_cm-1": 31, "speed_km_per_s": 5.2, "lifetime_ps": 180, "percent_of_heat": 12.8}, {"branch": 2, "at": "q = (2/17, 2/17, 0)", "equivalent_wavevectors": 12, "frequency_cm-1": 29, "speed_km_per_s": 3.0, "lifetime_ps": 110, "percent_of_heat": 2.9}, {"branch": 3, "at": "q = (2/17, 0, 0)", "equivalent_wavevectors": 6, "frequency_cm-1": 34, "speed_km_per_s": 5.0, "lifetime_ps": 60, "percent_of_heat": 2.8}, {"branch": 2, "at": "q = (3/17, 1/17, 1/17)", "equivalent_wavevectors": 24, "frequency_cm-1": 33, "speed_km_per_s": 2.8, "lifetime_ps": 58, "percent_of_heat": 2.6}, {"branch": 3, "at": "q = (3/17, 1/17, 1/17)", "equivalent_wavevectors": 24, "frequency_cm-1": 57, "speed_km_per_s": 4.8, "lifetime_ps": 20, "percent_of_heat": 2.6}, {"branch": 3, "at": "q = (2/17, 2/17, 0)", "equivalent_wavevectors": 12, "frequency_cm-1": 49, "speed_km_per_s": 5.0, "lifetime_ps": 29, "percent_of_heat": 2.2}, {"branch": 1, "at": "q = (3/17, 1/17, 1/17)", "equivalent_wavevectors": 24, "frequency_cm-1": 33, "speed_km_per_s": 2.9, "lifetime_ps": 46, "percent_of_heat": 2.1}, {"branch": 3, "at": "q = (3/17, 3/17, 1/17)", "equivalent_wavevectors": 24, "frequency_cm-1": 74, "speed_km_per_s": 4.7, "lifetime_ps": 17, "percent_of_heat": 1.9}], "heat_capacity_weighted_anharmonic_linewidth_percent_of_frequency": 1.3, "cubic_forces_at_classical_thermal_displacements_percent_of_harmonic": 17, "four_phonon_percent_of_heat_carrying_phonons_scattering": 6, "tunnelling_percent_of_conductivity": 1}, "ground_state": {"method": "r²SCAN", "program": "dft", "energy_above_hull_meV_per_atom": 0, "magnetic_order": "none"}, "notes_on_the_results": {"notes": ["The conductivity would be 7% higher without four-phonon scattering, and 2% lower in the relaxation-time approximation.", "Our own correction for the longest sound waves, which phono3py's mesh samples poorly, gives 11% of the conductivity.", "By the fitted force constants, the lowest optical mode at Γ is 198 cm⁻¹, with 65% of its kinetic energy on Ge and 34% on Hf; and the lowest mode of the waves that double the cell, at L, is 104 cm⁻¹, moving the atoms mostly across the wavevector, with 77% of its kinetic energy on Hf and 18% on Ni. A mode can be low because its atoms are heavy, so these shares needn't show which atom is held most loosely.", "A separate calculation of its harmonic spectrum, by frozen waves, found no imaginary mode at its own wavevectors."]}, "run_times": {"this_property": ["Drawing of randomly displaced supercells: 1 s on 4 vCPUs (AMD EPYC).", "r²SCAN single point, 78 runs: from 19 s (18 atoms, 18 k-points) to 63 s (30 atoms, 18 k-points) on 4 vCPUs (AMD EPYC), summing to 50 min.", "r²SCAN single point, 4 runs (30 atoms): from 24 s (36 k-points) to 37 s (48 k-points) on 16 vCPUs (AMD EPYC), summing to 2.0 min.", "r²SCAN DFPT permittivity and Born charges with their ground state (3 atoms, 7×7×7 k-mesh, further k-points of its own for the field's response): 14 s on 4 vCPUs (AMD EPYC).", "phono3py and FourPhonon, phonon Boltzmann transport with three-phonon scattering and randomly sampled four-phonon processes, after a fit of force constants to given forces (3 atoms, 4,913 three-phonon q-points): 98 s on 16 vCPUs (AMD EPYC).", "Together these used 4.3 vCPU-hours."]}}